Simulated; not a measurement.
{"formula": "Sr6PdAu2N", "space_group": "P2_1/c", "property": "Bader charges", "method": {"name": "r²SCAN, with Bader's analysis of the density", "program": "our DFT code", "known_error": "In our tests on over 100 crystals, our DFT code's and VASP's mean charges of an element differed by 0.01 e in the median, and by about 0.3 e at most, in perchlorates, where our DFT code's match a calculation with all the electrons."}, "notes": ["A Bader charge is not an oxidation state: in a salt it's usually smaller, and in an alloy it also counts how the atoms share the space.", "Our own script averages the atoms' charges, and gives any maximum of the density on a bond between two like atoms of a non-metal or metalloid to those atoms.", "Electrons between the atoms, as in an electride, count as an atom's unless the density has a maximum there.", "The values leave out spin–orbit coupling."], "structure": {"cell": {"a": 7.261, "b": 7.981, "c": 12.684, "beta": 123.27}, "sites": [["Sr", "4e", 0.1484, 0.1701, 0.4451], ["Sr", "4e", 0.2784, 0.7074, 0.4388], ["Sr", "4e", 0.3914, 0.0354, 0.2685], ["Pd", "2a", 0, 0, 0], ["Au", "4e", 0.2026, 0.0979, 0.7444], ["N", "2d", 0.5, 0, 0.5]], "relaxed_in": "r²SCAN", "starting_structure": "a calculated one from the Alexandria database"}, "values": {"mean_charges_e": {"Sr": 1.28, "Pd": -1.85, "Au": -1.88, "N": -2.05}, "mean_basin_volumes_Å3": {"Sr": 23.0, "Pd": 44.9, "Au": 50.7, "N": 23.2}}, "ground_state": {"method": "r²SCAN", "program": "our DFT code", "energy_above_hull_meV_per_atom": 67, "magnetic_order": "none"}, "run_times": {"this_property": ["Our DFT code, r²SCAN single point with Bader charges (20 atoms, 168 k-points): 46 s on 16 vCPUs (Intel Xeon)."]}}